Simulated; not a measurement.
{"formula": "RbInICl", "space_group": "R3m", "property": "spin–orbit splittings at the band edges", "method": {"name": "r²SCAN with spin–orbit coupling", "program": "dft", "known_error": "In our tests on 11 semiconductors with no atom heavier than tellurium, r²SCAN's split-off energies were typically 5% under the measured ones (in Carrier and Wei, arXiv:cond-mat/0403409), while its gaps are usually too narrow, and its spin splittings have had only one test against measurement (Sakano et al., arXiv:1205.3005)."}, "notes": ["The bands, and so the gap, were made self-consistent with spin–orbit coupling, with no atom moved.", "Coordinates of k are in the reciprocal axes of the conventional cell.", "The remaining notes are on the crystal's structure and ground state.", "The gap of a halide in r²SCAN+rVV10 is typically 25 to 35% too narrow, by our tests.", "With spin–orbit coupling a gap in r²SCAN+rVV10 is usually too narrow, so it needn't be nearer the real one than the gap without."], "values": {"r²SCAN_gap_without_the_coupling_eV": 3.0, "r²SCAN_gap_with_the_coupling_eV": 2.85, "valence_top_at": "near k = (0.08, 0.08, 1.5)", "conduction_bottom_at": "zone-boundary point k = (0, 0, 1.5)", "valence_spin_splitting_meV": 180, "conduction_spin_splitting_meV": 0, "conduction_spin_splitting_coefficient_α_eV_Å": "under 0.05"}, "structure": {"cell": {"a": 4.621, "c": 25.149}, "sites": [["Rb", "3a", 0, 0, 0], ["In", "3a", 0, 0, 0.1502], ["I", "3a", 0, 0, 0.5675], ["Cl", "3a", 0, 0, 0.7404]], "relaxed_in": "r²SCAN+rVV10", "starting_structure": "a calculated one from the Alexandria database"}, "ground_state": {"method": "r²SCAN+rVV10", "program": "dft", "energy_above_hull_meV_per_atom": 105, "magnetic_order": "none"}, "notes_on_the_results": {"notes": ["Without the coupling, neither edge is a threefold level that lies clear of the other bands, so no split-off energy is given.", "Spins at the valence edge: the band's two branches lie 176 meV apart. The edge is a valley away from the k-points at which time reversal makes them meet, so it has no linear coefficient. Of such points the band comes nearest to the edge at the zone-boundary point k = (0, 0, 1.5), 91 meV lower, near which its branches part by 2αk, with α of 0.62 eV Å across [0 0 1] and next to nothing along it.", "Spins at the conduction edge: the band's two branches lie within 1 meV of each other. Near the zone-boundary point k = (0, 0, 1.5) they have no splitting that is linear in k, or one with a coefficient under 0.05 eV Å. The fit gives about 0.009, which is too small to be resolved here."]}, "run_times": {"this_property": ["r²SCAN single point, 2 runs (4 atoms): 6 s (64 k-points) and 12 s (256 k-points) on 4 vCPUs (Intel Xeon).", "r²SCAN single point with band energies, 2 runs (4 atoms, 64 k-points): 7 s (bands at 14 k-points) and 9 s (bands at 49 k-points) on 4 vCPUs (Intel Xeon).", "r²SCAN+SOC single point with band energies (4 atoms, 64 k-points, with a search for the band edges over many further k-points): 15 s on 16 vCPUs (Intel Xeon).", "Together these used 6.3 vCPU-minutes."]}}